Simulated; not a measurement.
{"formula": "K2Hg2Te2S", "space_group": "C2/m", "property": "spin–orbit splittings at the band edges", "method": {"name": "r²SCAN with spin–orbit coupling", "program": "dft", "known_error": "In our tests on 11 semiconductors with no atom heavier than tellurium, r²SCAN's split-off energies were typically 5% under the measured ones (in Carrier and Wei, arXiv:cond-mat/0403409), while its gaps are usually too narrow, and its spin splittings have had only one test against measurement (Sakano et al., arXiv:1205.3005)."}, "notes": ["The bands, and so the gap, were made self-consistent with spin–orbit coupling, with no atom moved.", "The crystal has an inversion, which with time reversal keeps every level twofold, so no band's spins are split.", "Coordinates of k are in the reciprocal axes of the conventional cell.", "The remaining notes are on the crystal's structure and ground state.", "Without spin–orbit coupling, a narrow gap in r²SCAN+rVV10 of a compound of Sb, Te, Hg or Tl can be too wide as well as too narrow.", "With spin–orbit coupling a gap in r²SCAN+rVV10 is usually too narrow, so it needn't be nearer the real one than the gap without."], "values": {"r²SCAN_gap_without_the_coupling_eV": 0.85, "r²SCAN_gap_with_the_coupling_eV": 0.73, "valence_top_at": "Γ", "conduction_bottom_at": "near k = (0.8, 0, 0.19)", "valence_split_off_energy_eV": 0.47, "valence_spin_splitting_meV": 0, "valence_spin_splitting_coefficient_α_eV_Å": 0, "conduction_spin_splitting_meV": 0, "conduction_spin_splitting_coefficient_α_eV_Å": 0}, "structure": {"cell": {"a": 14.999, "b": 4.546, "c": 8.216, "beta": 124.96}, "sites": [["K", "4i", 0.4492, 0, 0.1933], ["Hg", "4i", 0.1967, 0, 0.2885], ["Te", "4i", 0.1753, 0, 0.6423], ["S", "2a", 0, 0, 0]], "relaxed_in": "r²SCAN+rVV10", "starting_structure": "a calculated one from the Alexandria database"}, "ground_state": {"method": "r²SCAN+rVV10", "program": "dft", "energy_above_hull_meV_per_atom": 31, "magnetic_order": "none"}, "notes_on_the_results": {"notes": ["Without the coupling, the valence edge at Γ has three levels within 203 meV. With it, the second pair of levels there lies 96 meV lower than the first, and the third 541 meV lower. That fits one threefold level which the crystal field has split, with a split-off energy of 467 meV, though the levels' orbitals weren't examined.", "Without the coupling, the conduction edge isn't a threefold level that lies clear of the other bands, so it gets no split-off energy."]}, "run_times": {"this_property": ["r²SCAN single point, 2 runs (7 atoms): 18 s (45 k-points) and 41 s (189 k-points) on 4 vCPUs (Intel Xeon).", "r²SCAN single point with band energies (7 atoms, 108 k-points, bands at 181 k-points): 12 s on 16 vCPUs (Intel Xeon).", "r²SCAN single point with band energies, 3 runs (7 atoms, 108 k-points): from 9 s (bands at 10 k-points) to 41 s (bands at 16 k-points) on 4 vCPUs, summing to 87 s.", "r²SCAN+SOC single point with band energies (7 atoms, 72 k-points, with a search for the band edges over many further k-points): 25 s on 16 vCPUs (Intel Xeon).", "Together these used 20 vCPU-minutes."]}}